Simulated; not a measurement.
{"formula": "Ag2Au9Zn4", "space_group": "P-3m1", "property": "relaxed structure and formation energy", "method": {"name": "r²SCAN", "program": "dft", "known_error": "On alloys and other crystals with few anions or none in our tests, it missed measured formation enthalpies by 0.05 eV per atom and volumes by 1.5% on average. Its competing phases and elements may have used any of our builds. Put on one zero, their energies agreed within 0.13 meV per atom in nine of ten, but about one magnetic run in fifty ended in another state."}, "notes": ["The values with spin–orbit coupling rest on a further run, with no atom moved. All the others leave it out.", "The hull is built from a list of measured and predicted phases of these elements, in the same method. Most of those were relaxed by a learned potential and then loosely by DFT, which in a few left the potential's cell as it was.", "In our tests the cohesive energies of 22 transition metals missed by 0.4 eV per atom on average, and a compound carries its elements' errors in proportion.", "The states at the Fermi level are averaged over about 0.1 eV.", "A label such as Au1 counts that element's sites, in the structure's order.", "The formation energy is relative to fcc Ag, fcc Au and hcp Zn.", "Our list of phases has no other structure of this formula, so none was compared."], "caution": "Some of these results are doubtful; see the notes after them.", "values": {"formation_energy_eV_per_atom": -0.098, "energy_above_hull_meV_per_atom": 64, "cohesive_energy_eV_per_atom": 2.93, "band_gap_eV": 0.0, "states_at_fermi_level_per_eV_per_atom": 0.28, "unenhanced_sommerfeld_coefficient_mJ_per_K2_per_mol_of_atoms": 0.67, "density_g_per_cm3": 14.21, "volume_Å3_per_atom": 17.53, "magnetic_order": "none", "formation_energy_with_spin_orbit_eV_per_atom": -0.102, "band_gap_with_spin_orbit_eV": 0.0, "states_at_fermi_level_with_spin_orbit_per_eV_per_atom": 0.29, "dimensions_of_bonding": 3, "is_polar": false, "nearest_neighbours_Å": {"Au–Zn": 2.57, "Au–Au": 2.8, "Ag–Au": 2.88}, "neighbours": {"Ag": "8 Au at 2.88 to 2.92 Å and 6 Zn (3 at 3.13 and 3 at 3.36 Å)", "Au1": "8 Au (2 at 2.82 and 6 at 2.83 Å) and 6 Zn at 3.22 Å", "Au2": "3 Zn at 2.67 Å, 5 Au (1 at 2.80, 1 at 2.82 and 3 at 2.98 Å) and 3 Ag at 2.88 Å", "Au3": "3 Zn at 2.57 Å, 4 Au (1 at 2.80 and 3 at 2.93 Å) and 3 Ag at 2.91 Å", "Au4": "4 Zn (3 at 2.64 and 1 at 3.24 Å), 6 Au (3 at 2.83 and 3 at 2.98 Å) and 1 Ag at 2.92 Å", "Au5": "4 Zn (1 at 2.62 and 3 at 2.75 Å), 1 Ag at 2.90 Å and 6 Au (3 at 2.93 and 3 at 2.98 Å)", "Zn1": "7 Au (3 at 2.57, 1 at 2.62 and 3 at 2.75 Å) and 3 Ag at 3.13 Å", "Zn2": "10 Au (6 at 2.64 to 2.67 and 4 at 3.22 to 3.24 Å) and 3 Ag at 3.36 Å"}, "lowest_mixture_of_other_formulas": [{"formula": "AgAu2Zn", "space_group": "P4/mmm", "share_of_atoms": 0.533, "formation_energy_eV_per_atom": -0.162, "structure_is_by_analogy": true}, {"formula": "Au3Zn", "space_group": "Cmce", "share_of_atoms": 0.333, "formation_energy_eV_per_atom": -0.149, "structure_is_from": "the Materials Project"}, {"formula": "Au5Zn3", "space_group": "Ibam", "share_of_atoms": 0.133, "formation_energy_eV_per_atom": -0.192, "structure_is_from": "the Materials Project"}], "energy_above_that_mixture_meV_per_atom": 64}, "structure": {"cell": {"a": 4.396, "c": 15.719}, "sites": [["Ag", "2d", "1/3", "2/3", 0.2661], ["Au", "1a", 0, 0, 0], ["Au", "2c", 0, 0, 0.1793], ["Au", "2c", 0, 0, 0.3571], ["Au", "2d", "1/3", "2/3", 0.0801], ["Au", "2d", "1/3", "2/3", 0.4504], ["Zn", "2d", "1/3", "2/3", 0.6174], ["Zn", "2d", "1/3", "2/3", 0.8743]], "relaxed_in": "r²SCAN", "before_relaxation": {"source": "a calculated one from the Alexandria database", "space_group": "P-3m1", "cell": {"a": 4.526, "c": 14.762}, "sites": [["Ag", "2d", "1/3", "2/3", 0.2739], ["Au", "1a", 0, 0, 0], ["Au", "2c", 0, 0, 0.1897], ["Au", "2c", 0, 0, 0.3833], ["Au", "2d", "1/3", "2/3", 0.0799], ["Au", "2d", "1/3", "2/3", 0.4657], ["Zn", "2d", "1/3", "2/3", 0.6537], ["Zn", "2d", "1/3", "2/3", 0.8752]]}}, "notes_on_the_results": {"notes": ["DFT reaches this structure both by itself and after a learned potential has taken the relaxation's first steps. No distortion of lower symmetry was looked for, except any that an order of spins or orbitals brings, so the crystal may be unstable against one.", "The crystal's relaxation moved far from the starting structure.", "No lower state came from starting with parallel spins."]}, "run_times": {"relaxation_and_ground_state": ["The learned potential PET-MAD, first guess at the structure, which DFT may not use (15 atoms): 17 s on 4 vCPUs (Intel Xeon).", "r²SCAN single point, 8 runs (15 atoms): from 19 s (36 k-points, spin-polarised) to 34 s (144 k-points, spin-polarised, light settings) on 4 vCPUs (Intel Xeon), summing to 3.5 min.", "r²SCAN single point, 2 runs (15 atoms, 450 k-points): 16 to 19 s each on 16 vCPUs (Intel Xeon).", "r²SCAN relaxation, 4 runs (15 atoms): from 20 s (225 k-points, 7 steps) to 52 s (450 k-points, 9 steps) on 16 vCPUs (Intel Xeon), summing to 2.0 min.", "r²SCAN relaxation (15 atoms, 72 k-points, 7 steps): 39 s on 4 vCPUs (Intel Xeon).", "r²SCAN single point with band energies (15 atoms, 225 k-points, bands at 115 k-points): 34 s on 16 vCPUs (Intel Xeon).", "r²SCAN single point with density of states (15 atoms, 98 k-points, 784-point k-mesh for the density of states): 20 s on 16 vCPUs (Intel Xeon).", "r²SCAN+SOC single point with density of states (15 atoms, 98 k-points, 784-point k-mesh for the density of states): 68 s on 16 vCPUs (Intel Xeon).", "Together these used 92 vCPU-minutes."]}}